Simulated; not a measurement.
{"formula": "C8H11N3O6S", "space_group": "P-1", "property": "orbital make-up of the electronic states", "method": {"name": "r²SCAN+rVV10, with Löwdin's projections of the states", "program": "our DFT code", "known_error": "In our tests on 61 crystals, our DFT code and VASP agreed within 0.05 eV on a centre and 1 point on a share nine times in ten, but another choice of orbitals often changes a share by 10 to 60% of itself, and typically moves a centre by 0.1 eV, or by 0.3 for an early metal's d and 0.7 for a metal's p."}, "notes": ["Our DFT code projects the states on free atoms' orbitals, made orthogonal by Löwdin's method, and our own script averages over energy, so counts and shares are approximate.", "A shell's centre is the mean energy of the middle 80% of its filled states, over all its element's atoms, and its marks are the means around their 10% and 90% points. Its count includes its share of the bonds, so a formally empty shell has one too.", "Energies are from the valence-band top, and states are counted down to −12 eV. A shell may have gaps between its marks, so its centre is a mean and needn't be a level. Weight in a distant band can pull a mark far out, and the centre too.", "The shares of the highest filled and the lowest empty state are means over any states that are degenerate with them. Those within 0.3 eV can differ, since a flatter band nearby can outweigh that state.", "The rest of the states lies in shells that aren't named, such as most elements' outer s, or in no orbital, as between the atoms.", "The remaining notes are on the crystal's structure and ground state.", "In a crystal of molecules, the gap in r²SCAN+rVV10 was typically 35 to 45% narrower than by G₀W₀ in our tests."], "caution": "Some of these results are doubtful; see the notes after them.", "structure": {"cell": {"a": 7.324, "b": 8.744, "c": 10.075, "alpha": 84.84, "beta": 74.42, "gamma": 62.41}, "sites": [["C", "2i", 0.0237, 0.2705, 0.003], ["C", "2i", 0.189, 0.7042, 0.6016], ["C", "2i", 0.2085, 0.5399, 0.5849], ["C", "2i", 0.2267, 0.7956, 0.4875], ["C", "2i", 0.2626, 0.4685, 0.4518], ["C", "2i", 0.2851, 0.2948, 0.4359], ["C", "2i", 0.2827, 0.724, 0.3552], ["C", "2i", 0.2987, 0.5631, 0.3374], ["H", "2i", 0.0419, 0.1129, 0.8571], ["H", "2i", 0.0563, 0.4011, 0.1441], ["H", "2i", 0.1449, 0.7594, 0.7041], ["H", "2i", 0.2004, 0.3383, 0.6646], ["H", "2i", 0.2158, 0.9217, 0.5011], ["H", "2i", 0.2652, 0.5586, 0.8836], ["H", "2i", 0.2821, 0.1135, 0.8561], ["H", "2i", 0.2737, 0.694, 0.9936], ["H", "2i", 0.2901, 0.2821, 0.0173], ["H", "2i", 0.3419, 0.5077, 0.235], ["H", "2i", 0.3565, 0.1222, 0.2982], ["O", "2i", 0.113, 0.969, 0.195], ["O", "2i", 0.1749, 0.4527, 0.6982], ["O", "2i", 0.2578, 0.2074, 0.5351], ["O", "2i", 0.3364, 0.2424, 0.3064], ["O", "2i", 0.4486, 0.7189, 0.0929], ["O", "2i", 0.4422, 0.9276, 0.2405], ["N", "2i", 0.1222, 0.1608, 0.8947], ["N", "2i", 0.1326, 0.3204, 0.0596], ["N", "2i", 0.187, 0.668, 0.9437], ["S", "2i", 0.3228, 0.8441, 0.2103]], "relaxed_in": "r²SCAN+rVV10", "starting_structure": "a measured one from the Crystallography Open Database"}, "values": {"filled_shells": {"C 2p": {"electrons_per_atom": 2.6, "centre_eV": -5.07, "lower_mark_eV": -9.8, "upper_mark_eV": -0.8}, "H 1s": {"electrons_per_atom": 0.5, "centre_eV": -7.19, "lower_mark_eV": -10.6, "upper_mark_eV": -3.8}, "O 2p": {"electrons_per_atom": 4.8, "centre_eV": -3.73, "lower_mark_eV": -8.0, "upper_mark_eV": -1.1}, "N 2p": {"electrons_per_atom": 4.2, "centre_eV": -5.22, "lower_mark_eV": -9.7, "upper_mark_eV": -0.7}, "S 3p": {"electrons_per_atom": 1.5, "centre_eV": -6.8, "lower_mark_eV": -10.4, "upper_mark_eV": -4.4}}, "shares_within_0.3_eV_of_the_valence_band_top_percent": {"C 2p": 65, "O 2p": 33, "N 2p": 1, "the rest": 1}, "shares_within_0.3_eV_of_the_conduction_band_bottom_percent": {"C 2p": 77, "O 2p": 19, "the rest": 4}, "shares_of_the_highest_filled_state_percent": {"C 2p": 64, "O 2p": 33, "N 2p": 1, "the rest": 1}, "shares_of_the_lowest_empty_state_percent": {"C 2p": 79, "O 2p": 16, "the rest": 4}}, "ground_state": {"method": "r²SCAN+rVV10", "program": "our DFT code", "energy_above_hull_meV_per_atom": 138, "magnetic_order": "none"}, "notes_on_the_results": {"notes": ["What a shell has below the lowest energy that is counted, as in the 2s bands of N, O and F, is left out, so its count can be short. That limit may run through a band here, so the marks and centres of H 1s and S 3p may depend on it.", "The remaining notes are on the crystal's structure and ground state.", "Its volume ends 5% smaller than in the measured structure from which it began. The calculation leaves out thermal and zero-point expansion."]}, "run_times": {"this_property": ["Our DFT code, r²SCAN+rVV10 single point with density of states (58 atoms, 48 k-points, 378-point k-mesh for the density of states): 2.4 min on 16 vCPUs (AMD EPYC)."]}}